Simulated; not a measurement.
{"title": "Ga in place of Si, by its depth in Si(001)-2×1, calculated in a cell of four dimers", "sort": "surface segregation", "process": "epitaxy on Si from the vapour, or its doping, pretreatment or contamination", "equation": "Ga (deep) + Si (shallow) → Ga (shallow) + Si (deep)", "surface": "Si(001)-2×1, calculated in a cell of four dimers: rows of dimers, four to a cell. It is clean.", "series": [{"series": "surface segregation, as the face changes (dopant: Ga; crystal: Si; cover: none)", "what_changes": "the face", "here": "(001)-2×1 in a cell of four dimers"}, {"series": "surface segregation, as the dopant changes (crystal: Si; face: (001)-2×1 in a cell of four dimers; cover: none)", "what_changes": "the dopant", "here": "Ga"}], "method": {"slab": "The slab has 14 atomic layers, and was built at the bulk's r²SCAN+rVV10 lattice constants. Its lowest two layers are held, as is the underside's ending of H. The top's reconstruction and cover were chosen, and weren't tested against others. The dopant was relaxed from the lattice's sites. No other form, such as an interstitial, was searched for. For this record DFT relaxed all but the 32 held atoms of the slab's 128 (GaSi₁₁₁H₁₆), in a periodic cell of 10.87 by 10.87 Å at 90° (1.18 nm²) that is 32.5 Å high.", "dft": "Plane-wave PAW DFT in our DFT code, with a cutoff of 510 eV (around which the plane waves fade out), a 2×2 mesh of k-points shifted from Γ by 0.5 and 0.5 of a step, Gaussian smearing of 0.02 eV and a dipole correction. Structures were converged on r²SCAN+rVV10's own forces, to 0.03 eV/Å unless a doubt says otherwise, by our optimiser, in which a learned potential only chooses the next point. Each energy is then a single point with a search for lower electronic states, magnetic ones included. The values in HSE06-D3(BJ), rev-vdW-DF2 and RPBE are such single points on r²SCAN+rVV10's structures, and not those methods' own minima or saddles. RPBE has no dispersion term, so can put a state that dispersion binds, as it does a large adsorbed molecule, far too high.", "search": "Each slab was relaxed by DFT from the built lattice, with no search for rebuilt forms, so a lower form may exist. DFT also began from forms that like cases had found.", "warnings": "The optimiser's points go through the program's interface for dynamics, which can warn of a trajectory's energy whenever the search jumps to an unrelated structure. A real change of electronic state at a given structure shows against its single point, and is then listed as a doubt."}, "known_errors": ["This sort of step missed our check against measurements. Against 6 measured segregation enthalpies on Si(001) and Ge(001), r²SCAN+rVV10 was off by 0.29 eV on average (53% of their mean size), and too low in 4. On the same structures the error was 0.30 eV (53%) in HSE06-D3(BJ), 0.26 eV (47%) in rev-vdW-DF2, 0.28 eV (51%) in RPBE. Of 9 differences over 0.3 eV between those cases, r²SCAN+rVV10 had the right sign in 8, and was off by 0.39 eV (72%) on average. The references are all one laboratory's, from growth that may not have reached equilibrium, and no compound was checked.", "On our structures, mostly of non-metals, VASP's single points repeated 133 of r²SCAN+rVV10's barriers to 0.008 eV on average (1% of their mean size), and 159 reaction energies to 0.012 eV (1%). A finer k-mesh moved such values by under 0.01 eV on average (under 1%), and by 0.17 eV at most.", "Segregation energies can depend more on the k-mesh than that average, where the dopant gives a carrier. A dopant can also give its carrier to the surface's own states, and its energy then needn't have levelled off by the deep reference's layer.", "Energies are electronic ones, extrapolated to no smearing, with no zero-point, thermal or entropy terms and no spin–orbit coupling. They hold for this slab and coverage, and the slab's size wasn't varied for this case."], "doubts": ["Some of these results are doubtful; see the notes after them."], "values": [{"quantity": "segregation energy to the top atomic layer", "definition": "The neutral slab's energy with the Ga atom there, less that with it in the ninth atomic layer, so it's negative where the shallower site is favoured. There is one Ga atom to 118 Å² of the face, so neither state is the dilute bulk's. A state whose carrier was spread out was also relaxed from the structure and moments of one in which it's trapped.", "eV": {"r²SCAN+rVV10": -1.14, "HSE06-D3(BJ)": -1.37, "rev-vdW-DF2": -0.92, "RPBE": -0.91}, "agreement": "The slab's 3 methods with dispersion agree on the sign, and span 0.45 eV, or 39% of r²SCAN+rVV10's value. RPBE, without dispersion, has the same sign as r²SCAN+rVV10."}, {"quantity": "segregation energy to the second atomic layer", "definition": "As for the value before, at this site.", "eV": {"r²SCAN+rVV10": -0.54, "HSE06-D3(BJ)": -0.72, "rev-vdW-DF2": -0.38, "RPBE": -0.36}, "agreement": "The slab's 3 methods with dispersion agree on the sign, and span 0.34 eV, or 63% of r²SCAN+rVV10's value. RPBE, without dispersion, has the same sign as r²SCAN+rVV10."}, {"quantity": "segregation energy to the third atomic layer (between the dimer rows)", "definition": "As for the value before, at this site.", "eV": {"r²SCAN+rVV10": -0.36, "HSE06-D3(BJ)": -0.58, "rev-vdW-DF2": -0.21, "RPBE": -0.16}, "agreement": "The slab's 3 methods with dispersion agree on the sign, and span 0.37 eV, or 103% of r²SCAN+rVV10's value. RPBE, without dispersion, has the same sign as r²SCAN+rVV10."}, {"quantity": "segregation energy to the third atomic layer (under a dimer row)", "definition": "As for the value before, at this site.", "eV": {"r²SCAN+rVV10": -0.55, "HSE06-D3(BJ)": -0.7, "rev-vdW-DF2": -0.38, "RPBE": -0.33}, "agreement": "The slab's 3 methods with dispersion agree on the sign, and span 0.32 eV, or 58% of r²SCAN+rVV10's value. RPBE, without dispersion, has the same sign as r²SCAN+rVV10."}, {"quantity": "segregation energy to the fourth atomic layer (between the dimer rows)", "definition": "As for the value before, at this site.", "eV": {"r²SCAN+rVV10": -0.18, "HSE06-D3(BJ)": -0.39, "rev-vdW-DF2": -0.03, "RPBE": 0.03}, "agreement": "The slab's 3 methods with dispersion agree on the sign, and span 0.36 eV, or 200% of r²SCAN+rVV10's value."}, {"quantity": "segregation energy to the fourth atomic layer (under a dimer row)", "definition": "As for the value before, at this site.", "eV": {"r²SCAN+rVV10": -0.26, "HSE06-D3(BJ)": -0.31, "rev-vdW-DF2": -0.08, "RPBE": -0.07}, "agreement": "The slab's 3 methods with dispersion agree on the sign, and span 0.23 eV, or 88% of r²SCAN+rVV10's value. RPBE, without dispersion, has the same sign as r²SCAN+rVV10."}, {"quantity": "segregation energy to the sixth atomic layer", "definition": "As for the value before, at this site.", "eV": {"r²SCAN+rVV10": -0.02, "HSE06-D3(BJ)": -0.03, "rev-vdW-DF2": -0.02, "RPBE": -0.02}, "agreement": "The slab's 3 methods with dispersion agree on the sign, and span 0.01 eV."}], "notes": ["HSE06-D3(BJ)'s values are less sure, since the program warned of the state “Ga in the top atomic layer”, the state “Ga in the second atomic layer”, the state “Ga in the third atomic layer (between the dimer rows)”, the state “Ga in the third atomic layer (under a dimer row)”, the state “Ga in the fourth atomic layer (between the dimer rows)”, the state “Ga in the fourth atomic layer (under a dimer row)”, the state “Ga in the sixth atomic layer” and the state “Ga in the ninth atomic layer” (dispersion reference change).", "In HSE06-D3(BJ) the total moment of the state “Ga in the sixth atomic layer” and the state “Ga in the ninth atomic layer” doesn't fit the number of electrons, since levels are partly filled over the k-points. A state with a gap may lie lower in that method."], "states": {"about": "All of these are r²SCAN+rVV10's, unless a key names another method. An atom's number is its place in the cell, and a bonded neighbour is any atom within about 1.3 times the sum of the covalent radii, which at a saddle can be a mere contact. Bader's charges are left out where their basins were doubtful, and on a slab with covalent bonds between like atoms, where their signs can mislead. Löwdin's are on another scale, and are too positive by the electrons that their orbitals miss, as their mean shows. Atoms' moments are Hirshfeld's. A slab's gap and edges are those of the whole thin slab at its k-points, surface states and underside included, so they aren't the material's own. Those points omit Γ, so they can overstate even the slab's gap, and serve only to compare states. The dipole is the whole cell's, and is positive where its positive end is on top.", "each": [{"state": "Ga in the top atomic layer", "formula": "GaSi₁₁₁H₁₆", "forms_relaxed_by_dft": 2, "bonded_neighbours_Å": {"Ga6": "Si12 2.37, Si13 2.37, Si8 2.39"}, "loewdin_charges_e": {"Ga6": 0.08, "mean of all atoms": 0.04}, "moments_muB": {"cell": 1.0, "Si8": 0.57}, "gap_eV": {"r²SCAN+rVV10": 0.48, "HSE06-D3(BJ)": 0.81}, "band_edges_from_the_vacuum_eV": {"r²SCAN+rVV10": {"highest_filled": -5.07, "lowest_empty": -4.59}, "HSE06-D3(BJ)": {"highest_filled": -5.21, "lowest_empty": -4.4}}, "dipole_e_Å": -0.06, "positions_Å": "Ga6 6.13 6.13 24.22; Si8 7.81 7.81 24.49; Si12 6.86 4.07 23.29; Si13 4.07 6.86 23.29"}, {"state": "Ga in the second atomic layer", "formula": "GaSi₁₁₁H₁₆", "forms_relaxed_by_dft": 5, "bonded_neighbours_Å": {"Ga12": "Si6 2.33, Si4 2.38, Si20 2.41, Si22 2.71"}, "loewdin_charges_e": {"Ga12": -0.1, "mean of all atoms": 0.04}, "moments_muB": {"cell": 1.0, "Si8": 0.49}, "gap_eV": {"r²SCAN+rVV10": 0.61, "HSE06-D3(BJ)": 0.91}, "band_edges_from_the_vacuum_eV": {"r²SCAN+rVV10": {"highest_filled": -5.22, "lowest_empty": -4.61}, "HSE06-D3(BJ)": {"highest_filled": -5.35, "lowest_empty": -4.44}}, "dipole_e_Å": -0.1, "positions_Å": "Si4 8.86 2.98 24.86; Si6 6.21 5.85 23.95; Ga12 6.98 3.68 23.59; Si20 5.45 2.62 22.06; Si22 8.01 5.58 21.96"}, {"state": "Ga in the third atomic layer (between the dimer rows)", "formula": "GaSi₁₁₁H₁₆", "forms_relaxed_by_dft": 2, "bonded_neighbours_Å": {"Ga20": "Si9 2.40, Si12 2.40, Si26 2.40, Si27 2.40"}, "loewdin_charges_e": {"Ga20": -0.24, "mean of all atoms": 0.04}, "moments_muB": {"cell": 1.0, "Si3": 0.46}, "gap_eV": {"r²SCAN+rVV10": 0.19, "HSE06-D3(BJ)": 0.51}, "band_edges_from_the_vacuum_eV": {"r²SCAN+rVV10": {"highest_filled": -5.0, "lowest_empty": -4.81}, "HSE06-D3(BJ)": {"highest_filled": -5.16, "lowest_empty": -4.65}}, "dipole_e_Å": 0.03, "positions_Å": "Si9 4.03 1.34 23.36; Si12 6.99 4.06 23.40; Ga20 5.48 2.74 22.07; Si26 6.78 1.33 20.63; Si27 4.10 4.10 20.64"}, {"state": "Ga in the third atomic layer (under a dimer row)", "formula": "GaSi₁₁₁H₁₆", "forms_relaxed_by_dft": 2, "bonded_neighbours_Å": {"Ga22": "Si30 2.38, Si28 2.45, Si12 2.53, Si14 2.54, Si6 2.84"}, "loewdin_charges_e": {"Ga22": -0.14, "mean of all atoms": 0.04}, "moments_muB": {"cell": 1.0, "Si8": 0.41, "Si5": 0.11}, "gap_eV": {"r²SCAN+rVV10": 0.48, "HSE06-D3(BJ)": 0.73}, "band_edges_from_the_vacuum_eV": {"r²SCAN+rVV10": {"highest_filled": -5.09, "lowest_empty": -4.61}, "HSE06-D3(BJ)": {"highest_filled": -5.17, "lowest_empty": -4.44}}, "dipole_e_Å": -0.07, "positions_Å": "Si6 6.12 5.85 23.99; Si12 6.96 3.82 23.47; Si14 9.62 6.81 23.44; Ga22 8.04 5.52 21.93; Si28 9.43 4.08 20.51; Si30 6.80 6.87 20.42"}, {"state": "Ga in the fourth atomic layer (between the dimer rows)", "formula": "GaSi₁₁₁H₁₆", "forms_relaxed_by_dft": 2, "bonded_neighbours_Å": {"Ga27": "Si35 2.38, Si21 2.40, Si20 2.40, Si38 2.40"}, "loewdin_charges_e": {"Ga27": -0.24, "mean of all atoms": 0.04}, "moments_muB": {"cell": 1.0, "Si5": 0.46}, "gap_eV": {"r²SCAN+rVV10": 0.11, "HSE06-D3(BJ)": 0.41}, "band_edges_from_the_vacuum_eV": {"r²SCAN+rVV10": {"highest_filled": -4.93, "lowest_empty": -4.82}, "HSE06-D3(BJ)": {"highest_filled": -5.06, "lowest_empty": -4.65}}, "dipole_e_Å": 0.1, "positions_Å": "Si20 5.43 2.69 22.08; Si21 2.74 5.47 22.06; Ga27 4.06 4.04 20.65; Si35 2.72 2.73 19.18; Si38 5.40 5.38 19.18"}, {"state": "Ga in the fourth atomic layer (under a dimer row)", "formula": "GaSi₁₁₁H₁₆", "forms_relaxed_by_dft": 4, "bonded_neighbours_Å": {"Ga30": "Si38 2.37, Si22 2.37, Si40 2.38, Si24 2.74"}, "loewdin_charges_e": {"Ga30": -0.15, "mean of all atoms": 0.04}, "moments_muB": {"cell": 1.0, "Si8": 0.44}, "gap_eV": {"r²SCAN+rVV10": 0.44, "HSE06-D3(BJ)": 0.65}, "band_edges_from_the_vacuum_eV": {"r²SCAN+rVV10": {"highest_filled": -5.0, "lowest_empty": -4.56}, "HSE06-D3(BJ)": {"highest_filled": -5.05, "lowest_empty": -4.39}}, "dipole_e_Å": -0.07, "positions_Å": "Si22 8.17 5.45 21.88; Si24 5.15 8.40 22.06; Ga30 6.76 6.79 20.53; Si38 5.34 5.41 19.22; Si40 8.16 8.22 19.23"}, {"state": "Ga in the sixth atomic layer", "formula": "GaSi₁₁₁H₁₆", "forms_relaxed_by_dft": 3, "bonded_neighbours_Å": {"Ga44": "Si52 2.36, Si54 2.38, Si38 2.40, Si36 2.41"}, "loewdin_charges_e": {"Ga44": -0.24, "mean of all atoms": 0.04}, "gap_eV": {"r²SCAN+rVV10": 0.0, "HSE06-D3(BJ)": 0.0}, "dipole_e_Å": -0.2, "positions_Å": "Si36 8.15 2.68 19.26; Si38 5.36 5.38 19.25; Ga44 6.77 4.05 17.83; Si52 5.42 2.70 16.44; Si54 8.17 5.45 16.52"}, {"state": "Ga in the ninth atomic layer", "formula": "GaSi₁₁₁H₁₆", "forms_relaxed_by_dft": 3, "bonded_neighbours_Å": {"Ga70": "Si59 2.36, Si62 2.37, Si77 2.40, Si76 2.40"}, "loewdin_charges_e": {"Ga70": -0.24, "mean of all atoms": 0.04}, "gap_eV": {"r²SCAN+rVV10": 0.0, "HSE06-D3(BJ)": 0.0}, "dipole_e_Å": -0.14, "positions_Å": "Si59 4.06 4.06 15.12; Si62 6.81 6.81 15.17; Ga70 5.44 5.44 13.80; Si76 6.81 4.08 12.38; Si77 4.08 6.81 12.38"}]}, "notes_on_the_results": {"doubts": ["In the deep reference the dopant's carrier is spread out, while with the dopant in some shallower sites it's trapped on one other atom. Those values include that trapping, which a hybrid tends to favour.", "As DFT relaxed the state “Ga in the second atomic layer”, Si6–Si22 formed.", "As DFT relaxed the state “Ga in the fourth atomic layer (under a dimer row)”, Si7–Si24 formed, and Si4–Si22 parted.", "The slab is bonded otherwise in the state “Ga in the fourth atomic layer (under a dimer row)” than in “Ga in the ninth atomic layer” (Si7–Si24 formed), so the energy between them includes that rebuilding."]}, "run_times": ["r²SCAN+rVV10 relaxation in our DFT code, with the learned potential PET-MAD choosing the steps, 23 runs (128 atoms): 493 to 1,463 s each on 16 vCPUs (AMD EPYC, Intel Xeon).", "r²SCAN+rVV10 single point in our DFT code, with a search for lower electronic states, 23 runs (128 atoms): 140 to 659 s each on 16 vCPUs (AMD EPYC, AMD EPYC 9755, Intel Xeon).", "rev-vdW-DF2 single point in our DFT code, with a search for lower electronic states, 8 runs (128 atoms): 110 to 453 s each on 16 vCPUs (AMD EPYC, Intel Xeon).", "RPBE single point in our DFT code, with a search for lower electronic states, 8 runs (128 atoms): 69 to 153 s each on 16 vCPUs (AMD EPYC, Intel Xeon, Intel Xeon 6975P-C).", "HSE06-D3(BJ) single point in our DFT code, with a search for lower electronic states, 8 runs (128 atoms): 19 to 30 s each on one H100."]}